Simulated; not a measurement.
{"series": "on bare W(110): MMe₃ dissociates at its bond to Me", "what_changes": "the central atom M", "about": "These values are gathered from the members' own records, and the series may have further members that aren't given here. A pair of members is compared in the methods that have both. The methods disagree on it if two put it in opposite orders, each by more than any stated margin, and it's otherwise too close to tell if one is within that margin. Signs are counted likewise. A percentage is null where the mean size is within the margin. Agreement between methods doesn't show that they're right.", "quantities": [{"quantity": "the adsorption energy, in eV", "methods_and_checks": ["Plane-wave PAW DFT on slabs in the DFT code, with no zero-point terms. A learned potential proposed the structures, r²SCAN+rVV10 converged them, and any other method is a single point on those. This sort of step missed our check against measurements. Against 10 barriers from the gas to the dissociation of H₂, CH₄ and NH₃ on elemental metals, derived from experiments, r²SCAN+rVV10 was off by 0.34 eV on average (55% of their mean size), and too low in 9. Of 24 differences over 0.3 eV between those cases, r²SCAN+rVV10 had the right sign in 24, and was off by 0.26 eV (35%) on average. Most of the references are for a rigid face, where ours relaxes. That of H₂ on Ru is on the way in from the gas, where ours is a later saddle. No precursor was checked. RPBE has no dispersion term, so can put a state that dispersion binds, as it does a large adsorbed molecule, far too high. The methods' agreement is therefore also counted without it."], "members": [{"member": "Al (monomer)", "r²SCAN+rVV10": -2.26, "rev-vdW-DF2": -1.84, "RPBE": -0.54}, {"member": "Ga", "r²SCAN+rVV10": -2.04, "rev-vdW-DF2": -1.65, "RPBE": -0.36}], "agreement": {"margin": 0.03, "all methods but RPBE": {"on_each_member's_sign": {"agree": 2, "disagree": 0}, "on_each_pair's_order": {"agree": 1, "disagree": 0}}, "all methods": {"on_each_member's_sign": {"agree": 2, "disagree": 0}, "on_each_pair's_order": {"agree": 1, "disagree": 0}}, "rev-vdW-DF2 against r²SCAN+rVV10": {"on_each_member's_sign": {"agree": 2, "disagree": 0}, "on_each_pair's_order": {"agree": 1, "disagree": 0}, "mean_difference": 0.405, "mean_absolute_difference_as_percent_of_the_mean_size": 18.8, "mean_absolute_difference_in_changes_between_members_as_percent_of_their_mean_size": 13.6}, "RPBE against r²SCAN+rVV10": {"on_each_member's_sign": {"agree": 2, "disagree": 0}, "on_each_pair's_order": {"agree": 1, "disagree": 0}, "mean_difference": 1.7, "mean_absolute_difference_as_percent_of_the_mean_size": 79.1, "mean_absolute_difference_in_changes_between_members_as_percent_of_their_mean_size": 18.2}}}, {"quantity": "the reaction energy, in eV", "methods_and_checks": ["Plane-wave PAW DFT on slabs in the DFT code, with no zero-point terms. A learned potential proposed the structures, r²SCAN+rVV10 converged them, and any other method is a single point on those. This sort of step missed our check against measurements. Against 10 barriers from the gas to the dissociation of H₂, CH₄ and NH₃ on elemental metals, derived from experiments, r²SCAN+rVV10 was off by 0.34 eV on average (55% of their mean size), and too low in 9. Of 24 differences over 0.3 eV between those cases, r²SCAN+rVV10 had the right sign in 24, and was off by 0.26 eV (35%) on average. Most of the references are for a rigid face, where ours relaxes. That of H₂ on Ru is on the way in from the gas, where ours is a later saddle. No precursor was checked. RPBE has no dispersion term, so can put a state that dispersion binds, as it does a large adsorbed molecule, far too high. The methods' agreement is therefore also counted without it."], "members": [{"member": "Al (monomer)", "r²SCAN+rVV10": -2.92, "rev-vdW-DF2": -2.48, "RPBE": -1.24}, {"member": "Ga", "r²SCAN+rVV10": -3.15, "rev-vdW-DF2": -2.68, "RPBE": -1.38}, {"member": "In", "note": "Its own record lists a doubt.", "r²SCAN+rVV10": -3.31, "rev-vdW-DF2": -2.84, "RPBE": -1.6}], "agreement": {"margin": 0.03, "all methods but RPBE": {"on_each_member's_sign": {"agree": 3, "disagree": 0}, "on_each_pair's_order": {"agree": 3, "disagree": 0}}, "all methods": {"on_each_member's_sign": {"agree": 3, "disagree": 0}, "on_each_pair's_order": {"agree": 3, "disagree": 0}}, "rev-vdW-DF2 against r²SCAN+rVV10": {"on_each_member's_sign": {"agree": 3, "disagree": 0}, "on_each_pair's_order": {"agree": 3, "disagree": 0}, "mean_difference": 0.46, "mean_absolute_difference_as_percent_of_the_mean_size": 14.7, "mean_absolute_difference_in_changes_between_members_as_percent_of_their_mean_size": 7.7}, "RPBE against r²SCAN+rVV10": {"on_each_member's_sign": {"agree": 3, "disagree": 0}, "on_each_pair's_order": {"agree": 3, "disagree": 0}, "mean_difference": 1.72, "mean_absolute_difference_as_percent_of_the_mean_size": 55.0, "mean_absolute_difference_in_changes_between_members_as_percent_of_their_mean_size": 23.1}}}]}